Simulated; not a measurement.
{"formula": "RbYNiCl6", "space_group": "P312", "property": "refractive index and optical absorption", "method": {"name": "r²SCAN+U+rVV10 by independent particles, moved to HSE06's gap, without excitons, local fields, phonons or spin–orbit coupling", "program": "dft", "known_error": "We have no test on magnets, and in our tests on 54 other crystals with direct gaps over 1.2 eV, it missed the refractive index measured below the gap by 3% on average."}, "notes": ["In a magnet one shift for all transitions is crude, and those within an ion's own shell, which colour many such crystals, are missing.", "The onsets share the error of HSE06's gap. In our tests on 44 magnetic insulators of 3d metals, HSE06 missed the measured gap, mostly an edge of absorption, by 0.7 eV on average, and was usually too wide.", "Coordinates of k are in the reciprocal axes of the conventional cell.", "The remaining notes are on the crystal's structure and ground state.", "In our tests on five chlorides and bromides, the gap in r²SCAN with a U was up to 1.5 eV too narrow.", "r²SCAN+U+rVV10 can choose the wrong magnetic order, or give one to a crystal that really has none."], "caution": "The crystal's structure or ground state is in some doubt; see the notes after the results.", "values": {"refractive_index_at_long_wavelengths": 1.67, "electronic_permittivity": 2.8, "refractive_index_at_589_nm": 1.7, "refractive_index_at_589_nm_by_polarisation": {"across c": 1.71, "along c": 1.68}, "birefringence_at_long_wavelengths": 0.021, "birefringence_at_589_nm": 0.024, "abbe_number": 39, "onset_of_direct_absorption_at_1_per_μm_eV": 5.0, "onset_above_band_gap_eV": 0.33, "onset_of_direct_absorption_at_10_per_μm_eV": 5.08, "direct_absorption_at_589_nm_per_μm": 0, "efficiency_of_an_ideal_solar_cell_0.5_μm_thick_by_direct_absorption_percent": 0.0}, "structure": {"cell": {"a": 6.553, "c": 7.191}, "sites": [["Rb", "1a", 0, 0, 0], ["Y", "1d", "1/3", "2/3", 0.5], ["Ni", "1f", "2/3", "1/3", 0.5], ["Cl", "6l", 0.3786, 0.0241, 0.3004]], "relaxed_in": "r²SCAN+U+rVV10 (U = 2.4 eV on Ni)", "starting_structure": "a calculated one from the Alexandria database"}, "ground_state": {"method": "r²SCAN+U+rVV10", "program": "dft", "energy_above_hull_meV_per_atom": 50, "magnetic_order": "ferromagnetic", "kind_of_order_is_decided_in_this_method": false}, "notes_on_the_results": {"notes": ["Every transition is moved up by 1.08 eV, which makes the least direct gap 5.00 eV, as in HSE06. The band gap in HSE06 is 4.66 eV, and without a phonon or the flip of a spin nothing is absorbed between the two.", "The transition across r²SCAN+U+rVV10's least direct gap, at a point near k = (0.32, 0.32, 0.06), is weak: its Kane energy 2|p|²/m is 0.03 eV, as a mean over polarisations (0.00 across c and 0.09 along c). The first transition at that point whose mean Kane energy is 1 eV or more lies 2.02 eV higher. But absorption is strong just above that gap, so the transition across the least direct gap doesn't describe the edge.", "Up to 12 eV, the mean ε₂, smoothed by 0.1 eV, has 5 peaks, of which the lowest in energy and the most prominent are 0.66 at 5.2 eV, 3.1 at 7.2 eV, 3.9 at 9.6 eV and 3.6 at 11.0 eV.", "The remaining notes are on the crystal's structure and ground state.", "The magnetic order is undecided, since the lowest states are too close to rank with confidence."]}, "run_times": {"this_property": ["HSE06 single point with band energies (9 atoms, 3×3×3 k-mesh, bands at 7 k-points, spin-polarised): 63 s on 16 vCPUs (Intel Xeon).", "r²SCAN+U+rVV10 single point with independent-particle optics (9 atoms, 192 k-points, 99 bands, k·p interpolation between the k-points, spin-polarised): 50 s on 16 vCPUs (Intel Xeon).", "r²SCAN+U+rVV10 single point with independent-particle optics (9 atoms, 192 k-points, 1 k-point for the optics, 34 empty bands, spin-polarised): 46 s on 16 vCPUs (Intel Xeon).", "Together these used 42 vCPU-minutes."]}}